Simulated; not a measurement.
{"formula": "La5Zn", "space_group": "P4/mmm", "property": "Bader charges", "method": {"name": "r²SCAN, with Bader's analysis of the density", "program": "our DFT code", "known_error": "In our tests on over 100 crystals, our DFT code's and VASP's mean charges of an element differed by 0.01 e in the median, and by about 0.3 e at most, in perchlorates, where our DFT code's match a calculation with all the electrons."}, "notes": ["Sites are numbered by element in the order of the structure's list, and are given only where an element's atoms differ by 0.05 e or more.", "A Bader charge is not an oxidation state: in a salt it's usually smaller, and in an alloy it also counts how the atoms share the space.", "Our own script averages the atoms' charges, and gives any maximum of the density on a bond between two like atoms of a non-metal or metalloid to those atoms.", "The remaining notes are on the crystal's structure and ground state.", "r²SCAN can give a metal moments that are too large, or that the real one lacks, and can choose the wrong order."], "caution": "Some of these results are doubtful; see the notes after them.", "values": {"mean_charges_e": null}, "structure": {"cell": {"a": 3.808, "c": 14.276}, "sites": [["La", "1a", 0, 0, 0], ["La", "2g", 0, 0, 0.3732], ["La", "2h", 0.5, 0.5, 0.1845], ["Zn", "1d", 0.5, 0.5, 0.5]], "relaxed_in": "r²SCAN", "starting_structure": "a calculated one from the Alexandria database"}, "ground_state": {"method": "r²SCAN", "program": "our DFT code", "energy_above_hull_meV_per_atom": 0, "magnetic_order": "antiferromagnetic"}, "notes_on_the_results": {"notes": ["A run for this analysis departs from the ground state's: the energy differs by over 25 meV per atom and a moment differs by 0.26 μB. So one of the two isn't converged, or they are in different states. For that reason its figures, which follow, don't count as the crystal's values.", "Bader charges, in e, as each element's mean: La +0.25 and Zn −1.26.", "Where an element's atoms differ, their charges by site are: La1 +0.03, La2 +0.63 and La3 −0.02.", "The atoms' regions have mean volumes, in Å³, of: La 35.6 and Zn 28.9."]}, "run_times": {"this_property": ["Our DFT code, r²SCAN single point with Bader charges, 2 runs (6 atoms, 486 k-points, spin-polarised): 2.9 to 3.2 min each on 4 vCPUs (AMD EPYC)."]}}